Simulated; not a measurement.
{"formula": "SrSO4", "space_group": "Pnma", "property": "the elastic constants, and the bulk, shear and Young's moduli", "method": {"name": "small strains, starting from the crystal as relaxed in MS2", "program": "VASP 6.6.1", "run_in": "MS2", "as_run": ["VASP strained the relaxed crystal, in MS2."], "in_general": "The cell is strained slightly along each independent direction, its atoms are relaxed, and the elastic constants are read from the stresses, in the ground state's own method and magnetic order. The moduli are Hill's means for a dense polycrystal at 0 K. They say how a perfect crystal gives at first, and nothing of when it yields or breaks. Our DFT code, VASP or ABINIT gives the forces and stresses, and our own scripts fit the constants to them. Outside our DFT code they also relax the atoms, and they correct VASP's stress for its cutoff."}, "notes": ["VASP strained the relaxed crystal, in MS2."], "caution": "Some of these results are doubtful; see the notes after them.", "structure": {"cell": {"a": 8.367, "b": 5.348, "c": 6.878}, "sites": [["Sr", "4c", 0.1838, 0.25, 0.1565], ["S", "4c", 0.0631, 0.25, 0.6841], ["O", "4c", 0.195, 0.25, 0.5415], ["O", "4c", 0.4058, 0.25, 0.9086], ["O", "8d", 0.0788, 0.0248, 0.8106]], "relaxed_in": "MS2", "starting_structure": "a measured one from the Crystallography Open Database"}, "values": {"bulk_modulus_in_GPa": null, "shear_modulus_in_GPa": null, "Young's_modulus_in_GPa": null}, "notes_on_the_results": {"notes": ["Stiffness: a strain of about 1% moves atoms by up to 0.21 Å, too far for the stresses to be taken as linear in it, so there are no reliable elastic constants. The crystal is very soft along that motion, or unstable. Atoms of the site O2 move furthest, one of them roughly along [02−1], under the strain ε₁ = +1%, ε₄ = +1.5% (x along a and y in the plane of a and b).", "A linear fit to the stresses all the same gives, in GPa, C₁₁ = 111, C₁₂ = 49.6, C₁₃ = 50.0, C₂₂ = 95.4, C₂₃ = 36.9, C₃₃ = 123, C₄₄ = −8.1, C₅₅ = 42.3, C₆₆ = 22.5 (atoms relaxed under strains of about 1%, x along a and y in the plane of a and b). By those the crystal would be mechanically unstable. These numbers may be far off, and don't count as results."]}, "run_times": {"this_calculation": ["The learned potential PET-OMat, finite-difference Hessian to precondition DFT's relaxation, 6 runs (24 atoms): 13 to 15 s each on 4 vCPUs (Intel Xeon), summing to 83 s.", "VASP, MS2 relaxation in a fixed cell for the elastic constants, 6 runs (24 atoms, 72 k-points): from 7.0 min (3 steps) to 73 min (18 steps) on 16 vCPUs, summing to 2.7 h.", "Together these used 44 vCPU-hours."]}}